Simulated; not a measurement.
{"material": "amorphous Hf₇₀Si₁₆Zr₈Al₆ oxide", "family": "amorphous high-κ oxides", "design": {"base": "Hf", "second": "Si", "second_percent": 16, "third": "Al", "third_percent": 6, "fourth": "Zr", "fourth_percent": 8, "nitrogen": 0}, "nominal_atomic_percent": {"Al": 2.02, "Hf": 23.57, "O": 66.33, "Si": 5.39, "Zr": 2.69}, "method": "One cell of this glass, which learned potentials quenched from the melt and DFT then relaxed. One cell's values scatter about the glass's. Springs kept the hot anions from pairing. So fast a quench leaves more disorder than a real glass has, and the composition may really crystallise or unmix. VASP then calculated the cells in r²SCAN+rVV10 at one k-point, without spin. A cell counts as relaxed if no force is over 0.15 eV/Å. A learned potential proposes how the ions follow a strain or a field, and directions in which it slides are pinned. That can leave one cell's modulus a fifth too high. The moduli are Voigt's averages, an upper bound. Neighbours are counted within 1.32 times the cation's usual distance to its three nearest anions, and their means are over the cations. The mean bond length averages each kind of bond's median. The formation energy is from the elements' crystals and molecules, whose runs had their own cutoff and k-meshes, with no correction. The electrons' responses are plain r²SCAN's. The spectrum is of independent electrons on a finer mesh, with the empty bands raised by HSE06's shift. Tauc's line is fitted where α is 30,000 to 200,000 per cm, and no gap is given where it ends well below the cells' lowest transitions. The index is at 633 nm, from ε∞ in a finite field, with that spectrum's dispersion.", "check_against_measurements": {"summary": "Against measurements on dense films and bulk glasses of oxides and oxynitrides, this method's mean error, and its root-mean-square error in a change, were: density 1% low and 5% (45 cases); Young's modulus 18% low and 21% (29 cases); index 1% high and 3% (34 cases); dielectric constant κ 3% low and 37% (76 cases); Tauc gap 13% low and 23% (31 cases, and 1 with no value). Over amorphous materials of all sorts, they were 1% high and 2% for 50 bond lengths, and 1% high and 13% for 53 coordination numbers. No formation energy or thermal conductivity was compared.", "properties": {"density": {"bar": "met", "least_change_taken_as_resolved": "12%"}, "Young's modulus": {"bar": "missed, with an error in a change of 21% (23% among films), against a bar of 11% and 64% for predicting no change", "least_change_taken_as_resolved": "26%"}, "refractive index": {"bar": "missed, with an error in a change of 4.1% among films, against a bar of 3.5% and 19% for predicting no change", "least_change_taken_as_resolved": "7%"}, "dielectric constant κ": {"bar": "missed, with an error in a change of 37% (45% among films), against a bar of 15% and 90% for predicting no change", "least_change_taken_as_resolved": "57%"}, "Tauc gap": {"bar": "missed, with an error in a change of 23%, against a bar of 9% and 39% for predicting no change", "least_change_taken_as_resolved": "26%"}, "mean bond length": {"bar": "missed, with an error in a change of 2.7% among films, against a bar of 2% and 22% for predicting no change", "least_change_taken_as_resolved": "4%"}, "mean coordination number": {"bar": "missed, with an error in a change of 13% (15% among films), against a bar of 10% and 69% for predicting no change", "least_change_taken_as_resolved": "17%"}}}, "atoms_in_the_cell": {"Al": 2, "Hf": 23, "O": 65, "Si": 5, "Zr": 3}, "density_g_per_cm3": 7.661, "youngs_modulus_gpa": 141.51, "mean_coordination": 5.848, "mean_bond_length_angstrom": 2.043, "formation_energy_ev_per_atom": -3.576, "static_dielectric_constant": 14.369, "refractive_index": 1.986, "tauc_gap_ev": 5.643, "bulk_modulus_gpa": 119.778, "shear_modulus_gpa": 54.298, "electronic_dielectric_constant": 3.84, "hse06_gap_between_levels_at_gamma_ev": 5.651, "failures": [], "structure_from_the_learned_potential": {"cubic_cell_side_angstrom": 10.69, "positions_angstrom": {"Al": [[0.518, 9.207, 0.444], [5.992, 5.139, 0.731]], "Hf": [[7.135, 0.513, 4.846], [2.469, 9.937, 2.713], [4.098, 3.907, 8.645], [10.28, 0.123, 5.3], [9.869, 3.731, 5.85], [5.316, 0.712, 8.327], [10.232, 8.248, 3.223], [0.741, 2.492, 9.131], [3.109, 9.41, 5.956], [5.228, 5.091, 3.827], [3.031, 4.146, 1.227], [0.525, 9.519, 8.185], [2.987, 0.758, 10.574], [0.214, 5.491, 0.552], [5.237, 8.576, 0.265], [2.524, 6.987, 9.041], [4.056, 1.898, 3.499], [9.096, 7.087, 5.737], [6.462, 7.025, 8.616], [8.734, 5.364, 3.018], [2.285, 1.895, 6.247], [8.539, 1.485, 7.704], [8.023, 10.119, 10.348]], "O": [[9.482, 4.229, 1.473], [8.499, 7.269, 3.753], [4.759, 8.376, 6.452], [9.622, 10.547, 7.308], [1.962, 8.075, 7.197], [6.287, 6.741, 0.007], [10.567, 2.429, 7.293], [6.093, 4.233, 5.382], [8.766, 0.245, 3.621], [10.345, 4.012, 9.909], [6.803, 0.633, 6.823], [9.925, 9.454, 9.854], [2.134, 2.705, 0.037], [4.559, 3.561, 2.493], [9.714, 9.676, 1.602], [3.802, 8.595, 1.707], [4.457, 10.183, 9.859], [4.404, 7.474, 9.257], [3.588, 2.811, 5.209], [3.768, 0.431, 6.992], [5.94, 1.573, 3.853], [8.623, 5.162, 5.067], [7.16, 7.421, 6.5], [1.51, 10.554, 1.002], [3.249, 5.697, 4.397], [10.169, 5.57, 7.064], [6.456, 9.385, 4.726], [1.468, 0.56, 9.089], [1.227, 8.163, 1.892], [1.322, 10.519, 6.427], [0.383, 6.869, 4.645], [9.816, 6.692, 1.777], [0.174, 6.607, 9.53], [5.433, 2.779, 7.518], [6.831, 5.087, 2.436], [10.504, 1.654, 2.216], [9.537, 8.975, 5.139], [3.146, 0.236, 4.423], [2.815, 8.383, 4.209], [6.808, 8.937, 9.158], [2.406, 2.954, 7.946], [7.975, 3.518, 7.238], [0.761, 1.797, 4.724], [8.284, 6.252, 8.844], [10.192, 3.761, 3.77], [1.606, 5.373, 2.084], [2.064, 2.882, 2.755], [8.847, 1.714, 5.575], [8.292, 1.094, 1.104], [5.637, 6.941, 4.342], [2.223, 5.503, 10.408], [9.575, 1.627, 9.511], [0.638, 9.989, 3.685], [3.703, 0.729, 1.828], [1.197, 4.125, 5.768], [7.094, 3.966, 10.62], [7.181, 0.969, 9.29], [9.885, 7.936, 7.551], [6.799, 9.454, 1.029], [4.288, 1.977, 9.496], [5.773, 5.147, 7.877], [4.338, 5.91, 1.896], [1.652, 8.681, 9.788], [2.926, 5.54, 7.634], [4.561, 4.425, 10.505]], "Si": [[9.366, 0.497, 2.165], [6.004, 8.031, 5.454], [6.429, 3.95, 6.922], [0.58, 2.615, 3.3], [9.777, 6.517, 8.366]], "Zr": [[2.836, 6.946, 2.707], [1.871, 5.915, 5.847], [8.668, 2.973, 0.16]]}}, "structure_relaxed_by_dft": {"cubic_cell_side_angstrom": 10.676, "positions_angstrom": {"Al": [[0.517, 9.189, 0.44], [5.962, 5.147, 0.751]], "Hf": [[7.136, 0.511, 4.835], [2.468, 9.929, 2.7], [4.098, 3.881, 8.643], [10.273, 0.12, 5.293], [9.854, 3.707, 5.836], [5.322, 0.699, 8.311], [10.209, 8.233, 3.223], [0.742, 2.485, 9.116], [3.097, 9.412, 5.945], [5.198, 5.063, 3.843], [3.019, 4.142, 1.229], [0.533, 9.506, 8.168], [2.987, 0.747, 10.544], [0.201, 5.493, 0.563], [5.238, 8.561, 0.274], [2.525, 6.98, 9.034], [4.072, 1.885, 3.476], [9.078, 7.076, 5.737], [6.44, 7.026, 8.596], [8.704, 5.359, 3.019], [2.293, 1.909, 6.214], [8.53, 1.479, 7.701], [8.021, 10.108, 10.343]], "O": [[9.448, 4.232, 1.471], [8.472, 7.264, 3.761], [4.74, 8.366, 6.455], [9.619, 10.536, 7.292], [1.962, 8.079, 7.194], [6.279, 6.74, 0.014], [10.549, 2.422, 7.286], [6.108, 4.225, 5.382], [8.766, 0.244, 3.617], [10.338, 4.011, 9.898], [6.805, 0.627, 6.813], [9.913, 9.431, 9.836], [2.146, 2.709, 0.017], [4.559, 3.556, 2.479], [9.7, 9.664, 1.591], [3.783, 8.573, 1.694], [4.454, 10.158, 9.84], [4.406, 7.464, 9.247], [3.61, 2.828, 5.181], [3.775, 0.437, 6.972], [5.962, 1.587, 3.831], [8.618, 5.156, 5.065], [7.142, 7.417, 6.489], [1.505, 10.537, 0.996], [3.234, 5.682, 4.399], [10.176, 5.55, 7.056], [6.423, 9.38, 4.718], [1.467, 0.557, 9.074], [1.218, 8.145, 1.882], [1.328, 10.513, 6.414], [0.379, 6.854, 4.636], [9.781, 6.696, 1.776], [0.177, 6.598, 9.522], [5.442, 2.762, 7.517], [6.802, 5.084, 2.448], [10.493, 1.66, 2.201], [9.524, 8.962, 5.13], [3.13, 0.258, 4.412], [2.817, 8.387, 4.196], [6.803, 8.935, 9.145], [2.411, 2.941, 7.931], [7.98, 3.511, 7.244], [0.756, 1.795, 4.71], [8.267, 6.244, 8.815], [10.188, 3.767, 3.758], [1.581, 5.354, 2.096], [2.078, 2.865, 2.744], [8.836, 1.716, 5.563], [8.277, 1.098, 1.104], [5.612, 6.917, 4.346], [2.221, 5.533, 10.432], [9.564, 1.615, 9.508], [0.638, 9.974, 3.671], [3.704, 0.722, 1.812], [1.209, 4.082, 5.767], [7.061, 3.977, 10.61], [7.176, 0.97, 9.282], [9.883, 7.919, 7.535], [6.79, 9.457, 1.04], [4.297, 1.965, 9.487], [5.76, 5.14, 7.869], [4.328, 5.898, 1.898], [1.655, 8.673, 9.778], [2.914, 5.526, 7.633], [4.543, 4.431, 10.494]], "Si": [[9.36, 0.5, 2.156], [5.98, 8.018, 5.447], [6.431, 3.942, 6.926], [0.586, 2.618, 3.287], [9.769, 6.499, 8.355]], "Zr": [[2.822, 6.937, 2.705], [1.857, 5.888, 5.852], [8.638, 2.979, 0.151]]}}, "run_times": ["melt and quench on the learned potential PET-MAD-S 1.6 (with VASP's single points, to correct its pressure), 6 runs (98 to 101 atoms): 6,373 to 6,859 s each on 4 vCPUs (AMD EPYC).", "r²SCAN+rVV10 relaxation in VASP, 6 runs (98 to 101 atoms): 272 to 1,743 s each on 16 vCPUs (AMD EPYC, Intel Xeon).", "r²SCAN response to a field in VASP, 4 runs (98 to 101 atoms): 800 to 1,849 s each on 16 vCPUs (AMD EPYC, Intel Xeon).", "r²SCAN+rVV10 force constants in VASP, 4 runs (98 to 101 atoms): 730 to 1,107 s each on 16 vCPUs (AMD EPYC, Intel Xeon).", "r²SCAN+rVV10 elastic constants in VASP, 6 runs (98 to 101 atoms): 823 to 1,666 s each on 16 vCPUs (AMD EPYC, Intel Xeon).", "HSE06 levels in VASP, 4 runs (98 to 101 atoms): 172 to 268 s each on 16 vCPUs (AMD EPYC).", "r²SCAN optical spectrum in VASP, 4 runs (98 to 101 atoms): 778 to 854 s each on 16 vCPUs (AMD EPYC)."]}